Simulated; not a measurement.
{"formula": "Ga2Se2S", "space_group": "Imm2", "property": "band gap under pressure", "method": {"name": "r²SCAN+rVV10, from cells of slightly less and more volume with the shape and atoms relaxed, at 0 K", "program": "dft", "known_error": "In our tests of r²SCAN on nine mostly stiff crystals without moments, the gap's dE/d ln V was on average 1.0 eV from the measured one and its dE/dP 7 meV per GPa, though a soft crystal's error per GPa can be many times that."}, "notes": ["The remaining notes are on the crystal's structure and ground state.", "The gap in r²SCAN+rVV10 is typically 20 to 30% too narrow, by our tests."], "values": {"gap_slope_with_pressure_meV_per_GPa": 58.4, "gap_slope_with_log_volume_eV": -2.16, "least_direct_gap_slope_with_log_volume_eV": -1.79, "hydrostatic_bulk_modulus_GPa": 37.0}, "structure": {"cell": {"a": 3.814, "b": 11.338, "c": 5.476}, "sites": [["Ga", "4d", 0, 0.1564, 0], ["Se", "4d", 0, 0.3428, 0.2193], ["S", "2a", 0, 0, 0.2414]], "relaxed_in": "r²SCAN+rVV10", "starting_structure": "a calculated one, made by putting other elements into a structure from the Materials Project or the Crystallography Open Database and relaxing it with the learned potential PET-OMat"}, "ground_state": {"method": "r²SCAN+rVV10", "program": "dft", "energy_above_hull_meV_per_atom": 7, "band_gap_eV": 1.81, "magnetic_order": "none"}, "notes_on_the_results": {"notes": ["With 2% less and more volume (steps of 0.02 in ln V), and the shape and atoms relaxed, the pressure changes by +0.78 and −0.69 GPa, which is a bulk modulus of 37.0 GPa. Each 1% of volume changes a by 0.24%, b by 0.25% and c by 0.51%.", "The r²SCAN+rVV10 gap changes by +45 meV when squeezed and by −41 meV when stretched, so dE/d ln V is −2.16 eV and dE/dP is 58.4 meV per GPa.", "The least direct gap changes by +37 meV when squeezed and by −34 meV when stretched, so its dE/d ln V is −1.79 eV and its dE/dP is 48.3 meV per GPa."]}, "run_times": {"this_property": ["r²SCAN+rVV10 relaxation in a fixed cell, 2 runs (5 atoms, 320 k-points): 21 s (4 steps) and 51 s (2 steps) on 4 vCPUs (AMD EPYC).", "r²SCAN+rVV10 relaxation in a fixed cell (5 atoms, 320 k-points, 4 steps): 3 s on one H100 GPU.", "r²SCAN+rVV10 relaxation in a fixed cell (5 atoms, 320 k-points, 4 steps): 21 s on 16 vCPUs (Intel Xeon).", "r²SCAN+rVV10 relaxation in a fixed cell, 2 runs (5 atoms, 320 k-points): 5 s (4 steps) and 7 s (3 steps) on 16 vCPUs (AMD EPYC).", "r²SCAN+rVV10 single point with band energies, 3 runs (5 atoms): from 4 s (64 k-points, bands at 45 k-points) to 6 s (72 k-points, bands at 47 k-points) on 4 vCPUs (AMD EPYC), summing to 15 s.", "Together these used 15 vCPU-minutes and 3 s of an H100."]}}